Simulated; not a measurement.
{"material": "amorphous Hf₀.₈Zr₀.₂O₁.₂₂N₀.₅₂ on GaN", "family": "amorphous insulators on GaN and silicon carbide", "design": {"channel": "GaN", "host": "Hf", "guest": "Zr", "share": 0.2, "nitrogen": 0.3}, "what": "one periodic stack of amorphous Hf₀.₈Zr₀.₂O₁.₂₂N₀.₅₂ and GaN(0001), with two interfaces", "formula": "Ga120Hf32Zr8H18N144O53", "method": "Quenched from the melt with the learned potential PET-MAD, and partly relaxed in r²SCAN with the channel's inner planes held. The barriers use this stack's line-up, HSE06 edges for the channel, and dielectric-dependent PBE0 edges for the vibrating glass. The channel is two mirrored halves, whose backs are capped with hydrogen and face each other across a gap.", "check_against_measurements": {"summary": "Barriers for holes were compared with 18 photoemission values from three groups, mostly of simple oxides on GaN. A change of insulator within one group's values was 0.63 eV off, against 1.03 eV for predicting no change, but among the metal oxides alone it was hardly better than predicting no change. Barriers for electrons failed the same check (1.6 eV off, no better than no change), and oxynitrides, the interface's own dipole and the other properties are unchecked.", "properties": {"barrier for holes": {"bar": "missed, with an error in a change of 0.63 eV, where 0.5 was allowed and predicting no change gives 1.03", "least_change_taken_as_resolved": "0.65 eV"}}, "failed": {"barrier for electrons": "an error in a change of 1.63 eV, against a bar of 0.50 and 1.60 for predicting no change"}}, "known_limit": "Against 12 measured cases on GaN and SiC, ten of this method's conduction edges were within about 0.8 eV, as often high as low. MgO's was about 3 eV too low, and that of an oxide of Al and Ti 1.5 eV too high. So a change in the barrier for electrons between insulators was no better than predicting none.", "caveats": ["By our own rule, a cell is partly crystallised if its cations' strongest Bragg peak is over half a perfect crystal's. Glassy ones have 0.15 to 0.4 of it, and some lie between.", "The hybrid's gaps of these glasses can miss those of real films by about 2 eV either way. Silica's is 9.9 eV against a measured 8.9 (Afanas'ev and Stesmans, 2000), and MgO's barriers on GaN are 2.3 eV for holes and 0.1 for electrons, against a measured 1.2 and 2.8 (Supardan and colleagues, 2019)."], "against_photoemission": "This very pair wasn't compared. In the check's HfO₂ on GaN, the barrier for holes is 0.31 eV above the median of 2 series of measurements (whose values span 1.3 eV). Nitrogen moves the valence edge, and this design may miss by another amount.", "quench_ps": 13.8, "partly_crystallised": false, "strongest_bragg_peak_of_the_cations": 0.227, "barriers_ev": {"electrons": 0.738, "holes": 0.428}, "r2scan_gap_at_one_k_point_ev": 2.1, "largest_force_left_ev_angstrom": 0.094, "structure_from_learned_potential": {"lattice_angstrom": [[9.567, 5.524, 0.0], [-9.567, 5.524, 0.0], [0.0, 0.0, 45.092]], "sites_fractional": [["Ga", 0.9977, 0.4968, 0.6232], ["Ga", 0.1712, 0.8391, 0.6243], ["Ga", 0.0042, 0.9964, 0.6246], ["Ga", 0.1647, 0.3292, 0.6221], ["Ga", 0.3354, 0.6651, 0.622], ["Ga", 0.3373, 0.1679, 0.62], ["Ga", 0.5029, 0.4979, 0.6216], ["Ga", 0.6683, 0.8299, 0.6241], ["Ga", 0.4975, 0.9977, 0.6213], ["Ga", 0.6707, 0.3302, 0.6187], ["Ga", 0.8356, 0.6678, 0.622], ["Ga", 0.8325, 0.1623, 0.623], ["N", 0.1675, 0.666, 0.6095], ["N", 0.3347, 0.999, 0.6069], ["N", 0.1658, 0.165, 0.6081], ["N", 0.3332, 0.4959, 0.6088], ["N", 0.502, 0.8305, 0.6086], ["N", 0.506, 0.3358, 0.6065], ["N", 0.6667, 0.6658, 0.6081], ["N", 0.8354, 0.9973, 0.6098], ["N", 0.6682, 0.1612, 0.6074], ["N", 0.8357, 0.5002, 0.6075], ["N", 0.0036, 0.8345, 0.6076], ["N", 0.9974, 0.3301, 0.6086], ["Ga", 0.1666, 0.6672, 0.5655], ["Ga", 0.3329, 0.999, 0.5643], ["Ga", 0.1657, 0.1658, 0.5648], ["Ga", 0.3333, 0.4993, 0.5648], ["Ga", 0.5007, 0.8328, 0.5649], ["Ga", 0.5006, 0.3339, 0.5637], ["Ga", 0.667, 0.6669, 0.5648], ["Ga", 0.834, 0.9994, 0.5656], ["Ga", 0.6671, 0.1653, 0.5641], ["Ga", 0.8344, 0.5009, 0.5643], ["Ga", 0.0011, 0.8342, 0.5649], ["Ga", 0.9993, 0.3329, 0.5649], ["N", 0.0, 0.5, 0.5504], ["N", 0.1667, 0.8333, 0.5504], ["N", 0.0, 0.0, 0.5504], ["N", 0.1667, 0.3333, 0.5504], ["N", 0.3333, 0.6667, 0.5504], ["N", 0.3333, 0.1667, 0.5504], ["N", 0.5, 0.5, 0.5504], ["N", 0.6667, 0.8333, 0.5504], ["N", 0.5, 0.0, 0.5504], ["N", 0.6667, 0.3333, 0.5504], ["N", 0.8333, 0.6667, 0.5504], ["N", 0.8333, 0.1667, 0.5504], ["Ga", 0.0, 0.5, 0.507], ["Ga", 0.1667, 0.8333, 0.507], ["Ga", 0.0, 0.0, 0.507], ["Ga", 0.1667, 0.3333, 0.507], ["Ga", 0.3333, 0.6667, 0.507], ["Ga", 0.3333, 0.1667, 0.507], ["Ga", 0.5, 0.5, 0.507], ["Ga", 0.6667, 0.8333, 0.507], ["Ga", 0.5, 0.0, 0.507], ["Ga", 0.6667, 0.3333, 0.507], ["Ga", 0.8333, 0.6667, 0.507], ["Ga", 0.8333, 0.1667, 0.507], ["N", 0.1667, 0.6667, 0.4928], ["N", 0.3333, 1.0, 0.4928], ["N", 0.1667, 0.1667, 0.4928], ["N", 0.3333, 0.5, 0.4928], ["N", 0.5, 0.8333, 0.4928], ["N", 0.5, 0.3333, 0.4928], ["N", 0.6667, 0.6667, 0.4928], ["N", 0.8333, 1.0, 0.4928], ["N", 0.6667, 0.1667, 0.4928], ["N", 0.8333, 0.5, 0.4928], ["N", 0.0, 0.8333, 0.4928], ["N", 1.0, 0.3333, 0.4928], ["Ga", 0.1667, 0.6667, 0.4494], ["Ga", 0.3333, 1.0, 0.4494], ["Ga", 0.1667, 0.1667, 0.4494], ["Ga", 0.3333, 0.5, 0.4494], ["Ga", 0.5, 0.8333, 0.4494], ["Ga", 0.5, 0.3333, 0.4494], ["Ga", 0.6667, 0.6667, 0.4494], ["Ga", 0.8333, 1.0, 0.4494], ["Ga", 0.6667, 0.1667, 0.4494], ["Ga", 0.8333, 0.5, 0.4494], ["Ga", 0.0, 0.8333, 0.4494], ["Ga", 1.0, 0.3333, 0.4494], ["N", 0.0, 0.5, 0.4352], ["N", 0.1667, 0.8333, 0.4352], ["N", 0.0, 0.0, 0.4352], ["N", 0.1667, 0.3333, 0.4352], ["N", 0.3333, 0.6667, 0.4352], ["N", 0.3333, 0.1667, 0.4352], ["N", 0.5, 0.5, 0.4352], ["N", 0.6667, 0.8333, 0.4352], ["N", 0.5, 0.0, 0.4352], ["N", 0.6667, 0.3333, 0.4352], ["N", 0.8333, 0.6667, 0.4352], ["N", 0.8333, 0.1667, 0.4352], ["Ga", 0.0, 0.5, 0.3918], ["Ga", 0.1667, 0.8333, 0.3918], ["Ga", 0.0, 0.0, 0.3918], ["Ga", 0.1667, 0.3333, 0.3918], ["Ga", 0.3333, 0.6667, 0.3918], ["Ga", 0.3333, 0.1667, 0.3918], ["Ga", 0.5, 0.5, 0.3918], ["Ga", 0.6667, 0.8333, 0.3918], ["Ga", 0.5, 0.0, 0.3918], ["Ga", 0.6667, 0.3333, 0.3918], ["Ga", 0.8333, 0.6667, 0.3918], ["Ga", 0.8333, 0.1667, 0.3918], ["N", 0.1667, 0.6667, 0.3776], ["N", 0.3333, 1.0, 0.3776], ["N", 0.1667, 0.1667, 0.3776], ["N", 0.3333, 0.5, 0.3776], ["N", 0.5, 0.8333, 0.3776], ["N", 0.5, 0.3333, 0.3776], ["N", 0.6667, 0.6667, 0.3776], ["N", 0.8333, 1.0, 0.3776], ["N", 0.6667, 0.1667, 0.3776], ["N", 0.8333, 0.5, 0.3776], ["N", 0.0, 0.8333, 0.3776], ["N", 1.0, 0.3333, 0.3776], ["H", 0.3333, 1.0, 0.355], ["H", 0.1667, 0.1667, 0.355], ["H", 0.3333, 0.5, 0.355], ["H", 0.5, 0.8333, 0.355], ["H", 0.6667, 0.6667, 0.355], ["H", 0.6667, 0.1667, 0.355], ["H", 0.8333, 0.5, 0.355], ["H", 0.0, 0.8333, 0.355], ["H", 1.0, 0.3333, 0.355], ["Ga", 0.9978, 0.5001, 0.9989], ["Ga", 0.1673, 0.8353, 0.9974], ["Ga", 0.9998, 0.0002, 0.9998], ["Ga", 0.1643, 0.3355, 0.0016], ["Ga", 0.3318, 0.6692, 0.0012], ["Ga", 0.3326, 0.1738, 0.0001], ["Ga", 0.5003, 0.5044, 0.9989], ["Ga", 0.6692, 0.8398, 0.0031], ["Ga", 0.4988, 0.0039, 0.0024], ["Ga", 0.6639, 0.3339, 0.9987], ["Ga", 0.8319, 0.6696, 0.9989], ["Ga", 0.8319, 0.1665, 0.0012], ["N", 0.1617, 0.6669, 0.0135], ["N", 0.3312, 0.0044, 0.0138], ["N", 0.1653, 0.1692, 0.0142], ["N", 0.3323, 0.5018, 0.0143], ["N", 0.4993, 0.8367, 0.0151], ["N", 0.5002, 0.3374, 0.0138], ["N", 0.6662, 0.6696, 0.0144], ["N", 0.8371, 0.005, 0.0154], ["N", 0.6675, 0.1702, 0.0145], ["N", 0.8323, 0.5015, 0.0131], ["N", 0.0005, 0.8328, 0.0138], ["N", 0.9974, 0.3352, 0.0141], ["Ga", 0.1653, 0.6669, 0.0571], ["Ga", 0.332, 0.0002, 0.0574], ["Ga", 0.1665, 0.1664, 0.0576], ["Ga", 0.3338, 0.5004, 0.0576], ["Ga", 0.4997, 0.8336, 0.0582], ["Ga", 0.5004, 0.334, 0.0572], ["Ga", 0.6669, 0.6663, 0.0576], ["Ga", 0.8347, 0.001, 0.0583], ["Ga", 0.6671, 0.1678, 0.0578], ["Ga", 0.8334, 0.5004, 0.0568], ["Ga", 0.0003, 0.8328, 0.0569], ["Ga", 0.9997, 0.3341, 0.0577], ["N", 0.0, 0.5, 0.0718], ["N", 0.1667, 0.8333, 0.0718], ["N", 0.0, 0.0, 0.0718], ["N", 0.1667, 0.3333, 0.0718], ["N", 0.3333, 0.6667, 0.0718], ["N", 0.3333, 0.1667, 0.0718], ["N", 0.5, 0.5, 0.0718], ["N", 0.6667, 0.8333, 0.0718], ["N", 0.5, 0.0, 0.0718], ["N", 0.6667, 0.3333, 0.0718], ["N", 0.8333, 0.6667, 0.0718], ["N", 0.8333, 0.1667, 0.0718], ["Ga", 0.0, 0.5, 0.1152], ["Ga", 0.1667, 0.8333, 0.1152], ["Ga", 0.0, 0.0, 0.1152], ["Ga", 0.1667, 0.3333, 0.1152], ["Ga", 0.3333, 0.6667, 0.1152], ["Ga", 0.3333, 0.1667, 0.1152], ["Ga", 0.5, 0.5, 0.1152], ["Ga", 0.6667, 0.8333, 0.1152], ["Ga", 0.5, 0.0, 0.1152], ["Ga", 0.6667, 0.3333, 0.1152], ["Ga", 0.8333, 0.6667, 0.1152], ["Ga", 0.8333, 0.1667, 0.1152], ["N", 0.1667, 0.6667, 0.1294], ["N", 0.3333, 1.0, 0.1294], ["N", 0.1667, 0.1667, 0.1294], ["N", 0.3333, 0.5, 0.1294], ["N", 0.5, 0.8333, 0.1294], ["N", 0.5, 0.3333, 0.1294], ["N", 0.6667, 0.6667, 0.1294], ["N", 0.8333, 1.0, 0.1294], ["N", 0.6667, 0.1667, 0.1294], ["N", 0.8333, 0.5, 0.1294], ["N", 0.0, 0.8333, 0.1294], ["N", 1.0, 0.3333, 0.1294], ["Ga", 0.1667, 0.6667, 0.1728], ["Ga", 0.3333, 1.0, 0.1728], ["Ga", 0.1667, 0.1667, 0.1728], ["Ga", 0.3333, 0.5, 0.1728], ["Ga", 0.5, 0.8333, 0.1728], ["Ga", 0.5, 0.3333, 0.1728], ["Ga", 0.6667, 0.6667, 0.1728], ["Ga", 0.8333, 1.0, 0.1728], ["Ga", 0.6667, 0.1667, 0.1728], ["Ga", 0.8333, 0.5, 0.1728], ["Ga", 0.0, 0.8333, 0.1728], ["Ga", 1.0, 0.3333, 0.1728], ["N", 0.0, 0.5, 0.187], ["N", 0.1667, 0.8333, 0.187], ["N", 0.0, 0.0, 0.187], ["N", 0.1667, 0.3333, 0.187], ["N", 0.3333, 0.6667, 0.187], ["N", 0.3333, 0.1667, 0.187], ["N", 0.5, 0.5, 0.187], ["N", 0.6667, 0.8333, 0.187], ["N", 0.5, 0.0, 0.187], ["N", 0.6667, 0.3333, 0.187], ["N", 0.8333, 0.6667, 0.187], ["N", 0.8333, 0.1667, 0.187], ["Ga", 0.0, 0.5, 0.2304], ["Ga", 0.1667, 0.8333, 0.2304], ["Ga", 0.0, 0.0, 0.2304], ["Ga", 0.1667, 0.3333, 0.2304], ["Ga", 0.3333, 0.6667, 0.2304], ["Ga", 0.3333, 0.1667, 0.2304], ["Ga", 0.5, 0.5, 0.2304], ["Ga", 0.6667, 0.8333, 0.2304], ["Ga", 0.5, 0.0, 0.2304], ["Ga", 0.6667, 0.3333, 0.2304], ["Ga", 0.8333, 0.6667, 0.2304], ["Ga", 0.8333, 0.1667, 0.2304], ["N", 0.1667, 0.6667, 0.2446], ["N", 0.3333, 1.0, 0.2446], ["N", 0.1667, 0.1667, 0.2446], ["N", 0.3333, 0.5, 0.2446], ["N", 0.5, 0.8333, 0.2446], ["N", 0.5, 0.3333, 0.2446], ["N", 0.6667, 0.6667, 0.2446], ["N", 0.8333, 1.0, 0.2446], ["N", 0.6667, 0.1667, 0.2446], ["N", 0.8333, 0.5, 0.2446], ["N", 0.0, 0.8333, 0.2446], ["N", 1.0, 0.3333, 0.2446], ["H", 0.3333, 1.0, 0.2672], ["H", 0.1667, 0.1667, 0.2672], ["H", 0.3333, 0.5, 0.2672], ["H", 0.5, 0.8333, 0.2672], ["H", 0.6667, 0.6667, 0.2672], ["H", 0.6667, 0.1667, 0.2672], ["H", 0.8333, 0.5, 0.2672], ["H", 0.0, 0.8333, 0.2672], ["H", 1.0, 0.3333, 0.2672], ["Hf", 0.4377, 0.7903, 0.761], ["O", 0.5232, 0.8594, 0.856], ["O", 0.0665, 0.2194, 0.9044], ["N", 0.9888, 0.4893, 0.6665], ["Hf", 0.8106, 0.1125, 0.7516], ["Hf", 0.336, 0.7259, 0.9209], ["O", 0.3288, 0.4933, 0.7143], ["O", 0.5071, 0.0263, 0.9608], ["Zr", 0.5424, 0.5375, 0.7997], ["N", 0.3605, 0.1876, 0.6604], ["N", 0.5527, 0.2313, 0.8517], ["O", 0.9501, 0.0214, 0.8625], ["O", 0.2553, 0.1632, 0.7736], ["N", 0.9587, 0.5728, 0.7652], ["Hf", 0.166, 0.1377, 0.8786], ["O", 0.5391, 0.7965, 0.9175], ["O", 0.3414, 0.6396, 0.6641], ["O", 0.9938, 0.3409, 0.7188], ["N", 0.0141, 0.0055, 0.6678], ["Hf", 0.6443, 0.9971, 0.9365], ["O", 0.1495, 0.3315, 0.9595], ["O", 0.3214, 0.5764, 0.8408], ["N", 0.6831, 0.1344, 0.7214], ["O", 0.8406, 0.4527, 0.8313], ["O", 0.6506, 0.9749, 0.774], ["O", 0.5042, 0.9898, 0.6621], ["N", 0.161, 0.1789, 0.7178], ["Hf", 0.0136, 0.6813, 0.6821], ["N", 0.4176, 0.2104, 0.7188], ["Hf", 0.5165, 0.1392, 0.7437], ["Hf", 0.3934, 0.1378, 0.8221], ["O", 0.8337, 0.8296, 0.9072], ["O", 0.1353, 0.3303, 0.664], ["N", 0.4953, 0.5153, 0.9568], ["Zr", 0.8188, 0.4985, 0.9354], ["O", 0.5521, 0.1962, 0.788], ["O", 0.5127, 0.4939, 0.6647], ["Hf", 0.3357, 0.0289, 0.9371], ["O", 0.9887, 0.6658, 0.9095], ["N", 0.9275, 0.7422, 0.8477], ["O", 0.3226, 0.6882, 0.9617], ["O", 0.6726, 0.3428, 0.9579], ["O", 0.7609, 0.8414, 0.8282], ["Zr", 0.5081, 0.6437, 0.692], ["Hf", 0.7625, 0.7427, 0.8668], ["Hf", 0.8361, 0.8204, 0.69], ["O", 0.7443, 0.598, 0.7883], ["N", 0.7142, 0.403, 0.7168], ["Hf", 0.0566, 0.4443, 0.76], ["O", 0.0421, 0.8445, 0.7862], ["O", 0.1099, 0.2853, 0.8462], ["O", 0.5248, 0.4557, 0.7578], ["N", 0.8215, 0.6685, 0.9559], ["O", 0.8219, 0.1527, 0.6677], ["O", 0.4344, 0.9591, 0.9074], ["Hf", 0.5582, 0.0544, 0.8698], ["O", 0.3966, 0.3404, 0.817], ["Hf", 0.1268, 0.7576, 0.7491], ["Hf", 0.8126, 0.3257, 0.6924], ["Hf", 0.5261, 0.3299, 0.6828], ["N", 0.2028, 0.3839, 0.7723], ["Zr", 0.0013, 0.8478, 0.9328], ["O", 0.2333, 0.6587, 0.7659], ["O", 0.181, 0.0065, 0.9064], ["O", 0.6722, 0.6634, 0.7169], ["N", 0.8825, 0.2834, 0.7799], ["O", 0.3798, 0.9349, 0.7492], ["O", 0.6209, 0.5575, 0.8424], ["N", 0.1748, 0.8573, 0.6664], ["N", 0.8496, 0.6865, 0.663], ["Hf", 0.0063, 0.1562, 0.691], ["Hf", 0.0684, 0.0304, 0.7511], ["O", 0.6154, 0.5934, 0.8968], ["Hf", 0.9915, 0.9346, 0.8241], ["Hf", 0.7556, 0.5643, 0.7426], ["Hf", 0.3071, 0.752, 0.8394], ["O", 0.3363, 0.1955, 0.9575], ["O", 0.9741, 0.4642, 0.9555], ["Hf", 0.2222, 0.0458, 0.688], ["O", 0.1365, 0.6432, 0.7141], ["N", 0.3556, 0.3197, 0.89], ["Hf", 0.9744, 0.571, 0.8716], ["O", 0.2102, 0.6659, 0.8817], ["O", 0.7532, 0.4542, 0.8916], ["Zr", 0.6513, 0.6942, 0.9364], ["N", 0.1872, 0.8605, 0.9552], ["O", 0.687, 0.8684, 0.9623], ["N", 0.1913, 0.0844, 0.8352], ["N", 0.7387, 0.1135, 0.8994], ["Hf", 0.9315, 0.6349, 0.8066], ["O", 0.9929, 0.0723, 0.7912], ["O", 0.5343, 0.7055, 0.7877], ["Hf", 0.3219, 0.3343, 0.7424], ["Hf", 0.8966, 0.1762, 0.8693], ["Zr", 0.6289, 0.9754, 0.6881], ["Hf", 0.6283, 0.904, 0.817], ["Hf", 0.7402, 0.2689, 0.8113], ["O", 0.9326, 0.7239, 0.7209], ["Hf", 0.1861, 0.2569, 0.8065], ["O", 0.3634, 0.9663, 0.8454], ["O", 0.1578, 0.9381, 0.7295], ["O", 0.0018, 0.9843, 0.9598], ["Zr", 0.1718, 0.5056, 0.6874], ["O", 0.6739, 0.3081, 0.6604], ["O", 0.2889, 0.5202, 0.9141], ["Hf", 0.5616, 0.4071, 0.873], ["O", 0.1011, 0.6497, 0.8299], ["O", 0.5104, 0.806, 0.7178], ["N", 0.6683, 0.8236, 0.6677], ["N", 0.9895, 0.3945, 0.8853], ["Hf", 0.9866, 0.305, 0.9342], ["N", 0.7349, 0.1121, 0.8361], ["O", 0.8289, 0.1591, 0.9585], ["Hf", 0.2031, 0.4594, 0.8739], ["N", 0.8826, 0.0048, 0.7254], ["O", 0.4245, 0.8483, 0.8034], ["Zr", 0.3309, 0.3685, 0.9352]]}, "structure_after_r2scan": {"lattice_angstrom": [[9.567, 5.524, 0.0], [-9.567, 5.524, 0.0], [0.0, 0.0, 45.092]], "sites_fractional": [["Ga", 0.9969, 0.4955, 0.6233], ["Ga", 0.1707, 0.8382, 0.6243], ["Ga", 0.0036, 0.9953, 0.6246], ["Ga", 0.1639, 0.3282, 0.6223], ["Ga", 0.3339, 0.6639, 0.6222], ["Ga", 0.3367, 0.1665, 0.6201], ["Ga", 0.5019, 0.4973, 0.6213], ["Ga", 0.6678, 0.8291, 0.6243], ["Ga", 0.4974, 0.9969, 0.6216], ["Ga", 0.6703, 0.3298, 0.6191], ["Ga", 0.8356, 0.6672, 0.6222], ["Ga", 0.8319, 0.1617, 0.6232], ["N", 0.1669, 0.665, 0.6095], ["N", 0.3349, 0.998, 0.6069], ["N", 0.1656, 0.1645, 0.6081], ["N", 0.3323, 0.4951, 0.6087], ["N", 0.5011, 0.8294, 0.6087], ["N", 0.5057, 0.3351, 0.6066], ["N", 0.6664, 0.6653, 0.6081], ["N", 0.8348, 0.9968, 0.6097], ["N", 0.6678, 0.1611, 0.6076], ["N", 0.835, 0.4992, 0.6075], ["N", 0.0032, 0.8337, 0.6075], ["N", 0.9969, 0.329, 0.6085], ["Ga", 0.1665, 0.6671, 0.5656], ["Ga", 0.3329, 0.9988, 0.5643], ["Ga", 0.1655, 0.1658, 0.5649], ["Ga", 0.333, 0.4992, 0.5649], ["Ga", 0.5006, 0.8327, 0.5651], ["Ga", 0.5008, 0.334, 0.5639], ["Ga", 0.6671, 0.6671, 0.5649], ["Ga", 0.8339, 0.9994, 0.5657], ["Ga", 0.667, 0.1653, 0.5643], ["Ga", 0.8343, 0.501, 0.5645], ["Ga", 0.001, 0.8342, 0.565], ["Ga", 0.9992, 0.3329, 0.565], ["N", 0.0, 0.5, 0.5504], ["N", 0.1667, 0.8333, 0.5504], ["N", 0.0, 0.0, 0.5504], ["N", 0.1667, 0.3333, 0.5504], ["N", 0.3333, 0.6667, 0.5504], ["N", 0.3333, 0.1667, 0.5504], ["N", 0.5, 0.5, 0.5504], ["N", 0.6667, 0.8333, 0.5504], ["N", 0.5, 0.0, 0.5504], ["N", 0.6667, 0.3333, 0.5504], ["N", 0.8333, 0.6667, 0.5504], ["N", 0.8333, 0.1667, 0.5504], ["Ga", 0.0, 0.5, 0.507], ["Ga", 0.1667, 0.8333, 0.507], ["Ga", 0.0, 0.0, 0.507], ["Ga", 0.1667, 0.3333, 0.507], ["Ga", 0.3333, 0.6667, 0.507], ["Ga", 0.3333, 0.1667, 0.507], ["Ga", 0.5, 0.5, 0.507], ["Ga", 0.6667, 0.8333, 0.507], ["Ga", 0.5, 0.0, 0.507], ["Ga", 0.6667, 0.3333, 0.507], ["Ga", 0.8333, 0.6667, 0.507], ["Ga", 0.8333, 0.1667, 0.507], ["N", 0.1667, 0.6667, 0.4928], ["N", 0.3333, 1.0, 0.4928], ["N", 0.1667, 0.1667, 0.4928], ["N", 0.3333, 0.5, 0.4928], ["N", 0.5, 0.8333, 0.4928], ["N", 0.5, 0.3333, 0.4928], ["N", 0.6667, 0.6667, 0.4928], ["N", 0.8333, 1.0, 0.4928], ["N", 0.6667, 0.1667, 0.4928], ["N", 0.8333, 0.5, 0.4928], ["N", 0.0, 0.8333, 0.4928], ["N", 1.0, 0.3333, 0.4928], ["Ga", 0.1667, 0.6667, 0.4494], ["Ga", 0.3333, 1.0, 0.4494], ["Ga", 0.1667, 0.1667, 0.4494], ["Ga", 0.3333, 0.5, 0.4494], ["Ga", 0.5, 0.8333, 0.4494], ["Ga", 0.5, 0.3333, 0.4494], ["Ga", 0.6667, 0.6667, 0.4494], ["Ga", 0.8333, 1.0, 0.4494], ["Ga", 0.6667, 0.1667, 0.4494], ["Ga", 0.8333, 0.5, 0.4494], ["Ga", 0.0, 0.8333, 0.4494], ["Ga", 1.0, 0.3333, 0.4494], ["N", 0.0, 0.5, 0.4352], ["N", 0.1667, 0.8333, 0.4352], ["N", 0.0, 0.0, 0.4352], ["N", 0.1667, 0.3333, 0.4352], ["N", 0.3333, 0.6667, 0.4352], ["N", 0.3333, 0.1667, 0.4352], ["N", 0.5, 0.5, 0.4352], ["N", 0.6667, 0.8333, 0.4352], ["N", 0.5, 0.0, 0.4352], ["N", 0.6667, 0.3333, 0.4352], ["N", 0.8333, 0.6667, 0.4352], ["N", 0.8333, 0.1667, 0.4352], ["Ga", 0.0, 0.5, 0.3918], ["Ga", 0.1667, 0.8333, 0.3918], ["Ga", 0.0, 0.0, 0.3918], ["Ga", 0.1667, 0.3333, 0.3918], ["Ga", 0.3333, 0.6667, 0.3918], ["Ga", 0.3333, 0.1667, 0.3918], ["Ga", 0.5, 0.5, 0.3918], ["Ga", 0.6667, 0.8333, 0.3918], ["Ga", 0.5, 0.0, 0.3918], ["Ga", 0.6667, 0.3333, 0.3918], ["Ga", 0.8333, 0.6667, 0.3918], ["Ga", 0.8333, 0.1667, 0.3918], ["N", 0.1667, 0.6667, 0.3776], ["N", 0.3333, 1.0, 0.3776], ["N", 0.1667, 0.1667, 0.3776], ["N", 0.3333, 0.5, 0.3776], ["N", 0.5, 0.8333, 0.3776], ["N", 0.5, 0.3333, 0.3776], ["N", 0.6667, 0.6667, 0.3776], ["N", 0.8333, 1.0, 0.3776], ["N", 0.6667, 0.1667, 0.3776], ["N", 0.8333, 0.5, 0.3776], ["N", 0.0, 0.8333, 0.3776], ["N", 1.0, 0.3333, 0.3776], ["H", 0.3333, 1.0, 0.355], ["H", 0.1667, 0.1667, 0.355], ["H", 0.3333, 0.5, 0.355], ["H", 0.5, 0.8333, 0.355], ["H", 0.6667, 0.6667, 0.355], ["H", 0.6667, 0.1667, 0.355], ["H", 0.8333, 0.5, 0.355], ["H", 0.0, 0.8333, 0.355], ["H", 1.0, 0.3333, 0.355], ["Ga", 0.9973, 0.4988, 0.9984], ["Ga", 0.1672, 0.8356, 0.9974], ["Ga", 0.9997, 1.0, 0.9997], ["Ga", 0.1645, 0.3353, 0.0011], ["Ga", 0.3316, 0.6694, 0.0003], ["Ga", 0.3331, 0.1732, 0.0001], ["Ga", 0.4998, 0.5035, 0.9988], ["Ga", 0.6687, 0.8394, 0.0032], ["Ga", 0.4987, 0.004, 0.002], ["Ga", 0.6641, 0.3336, 0.9988], ["Ga", 0.832, 0.6694, 0.9989], ["Ga", 0.8319, 0.1658, 0.0009], ["N", 0.1619, 0.6664, 0.0132], ["N", 0.3316, 0.0044, 0.014], ["N", 0.1657, 0.1693, 0.0141], ["N", 0.3318, 0.5021, 0.014], ["N", 0.4984, 0.8363, 0.0149], ["N", 0.5005, 0.3371, 0.014], ["N", 0.6659, 0.6692, 0.0144], ["N", 0.8372, 0.0047, 0.0155], ["N", 0.668, 0.1699, 0.0145], ["N", 0.833, 0.5012, 0.0132], ["N", 0.0005, 0.8332, 0.014], ["N", 0.9977, 0.3346, 0.0138], ["Ga", 0.1653, 0.6668, 0.0568], ["Ga", 0.3322, 0.0003, 0.0574], ["Ga", 0.1664, 0.1666, 0.0574], ["Ga", 0.3337, 0.5005, 0.0574], ["Ga", 0.4994, 0.8335, 0.058], ["Ga", 0.5004, 0.334, 0.0572], ["Ga", 0.6668, 0.6662, 0.0575], ["Ga", 0.8348, 0.0011, 0.0582], ["Ga", 0.6671, 0.1677, 0.0577], ["Ga", 0.8336, 0.5005, 0.0568], ["Ga", 0.0002, 0.8329, 0.0569], ["Ga", 0.9997, 0.334, 0.0575], ["N", 0.0, 0.5, 0.0718], ["N", 0.1667, 0.8333, 0.0718], ["N", 0.0, 0.0, 0.0718], ["N", 0.1667, 0.3333, 0.0718], ["N", 0.3333, 0.6667, 0.0718], ["N", 0.3333, 0.1667, 0.0718], ["N", 0.5, 0.5, 0.0718], ["N", 0.6667, 0.8333, 0.0718], ["N", 0.5, 0.0, 0.0718], ["N", 0.6667, 0.3333, 0.0718], ["N", 0.8333, 0.6667, 0.0718], ["N", 0.8333, 0.1667, 0.0718], ["Ga", 0.0, 0.5, 0.1152], ["Ga", 0.1667, 0.8333, 0.1152], ["Ga", 0.0, 0.0, 0.1152], ["Ga", 0.1667, 0.3333, 0.1152], ["Ga", 0.3333, 0.6667, 0.1152], ["Ga", 0.3333, 0.1667, 0.1152], ["Ga", 0.5, 0.5, 0.1152], ["Ga", 0.6667, 0.8333, 0.1152], ["Ga", 0.5, 0.0, 0.1152], ["Ga", 0.6667, 0.3333, 0.1152], ["Ga", 0.8333, 0.6667, 0.1152], ["Ga", 0.8333, 0.1667, 0.1152], ["N", 0.1667, 0.6667, 0.1294], ["N", 0.3333, 1.0, 0.1294], ["N", 0.1667, 0.1667, 0.1294], ["N", 0.3333, 0.5, 0.1294], ["N", 0.5, 0.8333, 0.1294], ["N", 0.5, 0.3333, 0.1294], ["N", 0.6667, 0.6667, 0.1294], ["N", 0.8333, 1.0, 0.1294], ["N", 0.6667, 0.1667, 0.1294], ["N", 0.8333, 0.5, 0.1294], ["N", 0.0, 0.8333, 0.1294], ["N", 1.0, 0.3333, 0.1294], ["Ga", 0.1667, 0.6667, 0.1728], ["Ga", 0.3333, 1.0, 0.1728], ["Ga", 0.1667, 0.1667, 0.1728], ["Ga", 0.3333, 0.5, 0.1728], ["Ga", 0.5, 0.8333, 0.1728], ["Ga", 0.5, 0.3333, 0.1728], ["Ga", 0.6667, 0.6667, 0.1728], ["Ga", 0.8333, 1.0, 0.1728], ["Ga", 0.6667, 0.1667, 0.1728], ["Ga", 0.8333, 0.5, 0.1728], ["Ga", 0.0, 0.8333, 0.1728], ["Ga", 1.0, 0.3333, 0.1728], ["N", 0.0, 0.5, 0.187], ["N", 0.1667, 0.8333, 0.187], ["N", 0.0, 0.0, 0.187], ["N", 0.1667, 0.3333, 0.187], ["N", 0.3333, 0.6667, 0.187], ["N", 0.3333, 0.1667, 0.187], ["N", 0.5, 0.5, 0.187], ["N", 0.6667, 0.8333, 0.187], ["N", 0.5, 0.0, 0.187], ["N", 0.6667, 0.3333, 0.187], ["N", 0.8333, 0.6667, 0.187], ["N", 0.8333, 0.1667, 0.187], ["Ga", 0.0, 0.5, 0.2304], ["Ga", 0.1667, 0.8333, 0.2304], ["Ga", 0.0, 0.0, 0.2304], ["Ga", 0.1667, 0.3333, 0.2304], ["Ga", 0.3333, 0.6667, 0.2304], ["Ga", 0.3333, 0.1667, 0.2304], ["Ga", 0.5, 0.5, 0.2304], ["Ga", 0.6667, 0.8333, 0.2304], ["Ga", 0.5, 0.0, 0.2304], ["Ga", 0.6667, 0.3333, 0.2304], ["Ga", 0.8333, 0.6667, 0.2304], ["Ga", 0.8333, 0.1667, 0.2304], ["N", 0.1667, 0.6667, 0.2446], ["N", 0.3333, 1.0, 0.2446], ["N", 0.1667, 0.1667, 0.2446], ["N", 0.3333, 0.5, 0.2446], ["N", 0.5, 0.8333, 0.2446], ["N", 0.5, 0.3333, 0.2446], ["N", 0.6667, 0.6667, 0.2446], ["N", 0.8333, 1.0, 0.2446], ["N", 0.6667, 0.1667, 0.2446], ["N", 0.8333, 0.5, 0.2446], ["N", 0.0, 0.8333, 0.2446], ["N", 1.0, 0.3333, 0.2446], ["H", 0.3333, 1.0, 0.2672], ["H", 0.1667, 0.1667, 0.2672], ["H", 0.3333, 0.5, 0.2672], ["H", 0.5, 0.8333, 0.2672], ["H", 0.6667, 0.6667, 0.2672], ["H", 0.6667, 0.1667, 0.2672], ["H", 0.8333, 0.5, 0.2672], ["H", 0.0, 0.8333, 0.2672], ["H", 1.0, 0.3333, 0.2672], ["Hf", 0.4352, 0.7984, 0.7606], ["O", 0.518, 0.8556, 0.8558], ["O", 0.0733, 0.2231, 0.9042], ["N", 0.9884, 0.4884, 0.6663], ["Hf", 0.8131, 0.1091, 0.7523], ["Hf", 0.3406, 0.7234, 0.9196], ["O", 0.3274, 0.4887, 0.714], ["O", 0.506, 0.0259, 0.9608], ["Zr", 0.536, 0.5372, 0.7999], ["N", 0.3612, 0.184, 0.6603], ["N", 0.556, 0.2304, 0.8505], ["O", 0.9487, 0.0189, 0.8628], ["O", 0.2503, 0.1623, 0.7732], ["N", 0.9484, 0.5674, 0.7658], ["Hf", 0.1678, 0.1354, 0.8784], ["O", 0.544, 0.7951, 0.9166], ["O", 0.3357, 0.6348, 0.6641], ["O", 0.9915, 0.3372, 0.7187], ["N", 0.0117, 0.0006, 0.6676], ["Hf", 0.6431, 0.9954, 0.9364], ["O", 0.1504, 0.3316, 0.9591], ["O", 0.315, 0.5756, 0.8395], ["N", 0.6892, 0.1327, 0.7212], ["O", 0.8384, 0.4501, 0.8317], ["O", 0.6519, 0.9725, 0.774], ["O", 0.506, 0.9905, 0.6623], ["N", 0.1568, 0.1745, 0.7177], ["Hf", 0.0139, 0.6789, 0.6827], ["N", 0.4122, 0.2089, 0.7183], ["Hf", 0.5309, 0.1584, 0.7429], ["Hf", 0.3923, 0.137, 0.8218], ["O", 0.831, 0.8279, 0.9077], ["O", 0.1321, 0.3258, 0.6639], ["N", 0.4953, 0.5122, 0.9569], ["Zr", 0.8175, 0.4972, 0.9353], ["O", 0.5529, 0.1993, 0.7881], ["O", 0.5088, 0.492, 0.6638], ["Hf", 0.3332, 0.0262, 0.9366], ["O", 0.9851, 0.6647, 0.9097], ["N", 0.9224, 0.7406, 0.8479], ["O", 0.3252, 0.6876, 0.9605], ["O", 0.6725, 0.343, 0.9583], ["O", 0.7583, 0.8408, 0.8284], ["Zr", 0.5038, 0.6405, 0.6919], ["Hf", 0.7588, 0.7419, 0.867], ["Hf", 0.8339, 0.8157, 0.6902], ["O", 0.7389, 0.6, 0.7884], ["N", 0.7026, 0.387, 0.7187], ["Hf", 0.0526, 0.4425, 0.76], ["O", 0.0379, 0.8417, 0.7861], ["O", 0.1106, 0.2839, 0.8464], ["O", 0.5217, 0.4508, 0.7583], ["N", 0.8225, 0.6677, 0.9564], ["O", 0.8201, 0.1518, 0.6672], ["O", 0.4371, 0.9556, 0.9078], ["Hf", 0.5581, 0.0523, 0.8695], ["O", 0.3925, 0.3384, 0.8168], ["Hf", 0.1139, 0.7506, 0.7503], ["Hf", 0.8098, 0.321, 0.6927], ["Hf", 0.5234, 0.33, 0.6826], ["N", 0.1988, 0.3826, 0.772], ["Zr", 0.9994, 0.8467, 0.9328], ["O", 0.2296, 0.6642, 0.7663], ["O", 0.1772, 0.9997, 0.9061], ["O", 0.6661, 0.6531, 0.7159], ["N", 0.8788, 0.2816, 0.7799], ["O", 0.3988, 0.9527, 0.7482], ["O", 0.6157, 0.5559, 0.8427], ["N", 0.1727, 0.8539, 0.6663], ["N", 0.8488, 0.6815, 0.6632], ["Hf", 0.003, 0.1512, 0.6908], ["Hf", 0.0653, 0.0248, 0.751], ["O", 0.6197, 0.5871, 0.8977], ["Hf", 0.9877, 0.9333, 0.824], ["Hf", 0.7469, 0.556, 0.7431], ["Hf", 0.3023, 0.7526, 0.8387], ["O", 0.3359, 0.192, 0.9578], ["O", 0.972, 0.4603, 0.9553], ["Hf", 0.2224, 0.0439, 0.6883], ["O", 0.128, 0.6331, 0.7151], ["N", 0.362, 0.3055, 0.8913], ["Hf", 0.9732, 0.5693, 0.8719], ["O", 0.2088, 0.665, 0.8815], ["O", 0.7537, 0.4471, 0.8916], ["Zr", 0.6512, 0.6927, 0.9366], ["N", 0.186, 0.8609, 0.9555], ["O", 0.6828, 0.8643, 0.9626], ["N", 0.1881, 0.0827, 0.8347], ["N", 0.7396, 0.1109, 0.8993], ["Hf", 0.9217, 0.6302, 0.8073], ["O", 0.987, 0.0691, 0.7906], ["O", 0.5278, 0.7051, 0.7877], ["Hf", 0.3179, 0.3303, 0.7422], ["Hf", 0.8949, 0.1729, 0.8687], ["Zr", 0.6269, 0.9718, 0.6886], ["Hf", 0.6236, 0.8999, 0.8169], ["Hf", 0.7367, 0.2663, 0.8118], ["O", 0.9254, 0.7151, 0.721], ["Hf", 0.1823, 0.2553, 0.8061], ["O", 0.3611, 0.9671, 0.8459], ["O", 0.1531, 0.9308, 0.7291], ["O", 0.9997, 0.9843, 0.9598], ["Zr", 0.1677, 0.5, 0.6879], ["O", 0.6751, 0.3128, 0.6607], ["O", 0.2976, 0.5199, 0.9122], ["Hf", 0.5642, 0.4035, 0.8728], ["O", 0.0963, 0.6515, 0.83], ["O", 0.5071, 0.801, 0.7175], ["N", 0.6677, 0.8211, 0.6678], ["N", 0.9888, 0.3929, 0.8853], ["Hf", 0.9849, 0.3004, 0.9337], ["N", 0.7319, 0.1086, 0.8365], ["O", 0.8283, 0.156, 0.9586], ["Hf", 0.1996, 0.4598, 0.8731], ["N", 0.8803, 0.9981, 0.7249], ["O", 0.4219, 0.8529, 0.8033], ["Zr", 0.3319, 0.3651, 0.9347]]}, "definitions": "The barrier for holes is the channel's valence edge less the insulator's, and that for electrons is the insulator's conduction edge less the channel's. By our own rule, the glass's valence edge passes over one filled level for every 20 anions, which in oxides usually puts it 0.2 to 0.7 eV under the highest, and with nitrogen can put it further. Its conduction edge passes over up to as many empty levels that are spread over fewer than ten atoms.", "run_times": ["r²SCAN and HSE06 on the channel's crystal (4 atoms): 11 s on 16 vCPUs (Intel Xeon).", "melt, quench and vibrations of the glass with PET-MAD, 6 runs (96 atoms): 1,686 to 1,730 s each on 4 vCPUs (AMD EPYC).", "r²SCAN relaxation of the glass in the DFT code, 6 runs (96 atoms): 181 to 949 s each on 16 vCPUs (AMD EPYC, Intel Xeon).", "levels of the glass in the DFT code, once with HSE06 and twice with dielectric-dependent PBE0, 6 runs (96 atoms): 407 to 654 s each on 16 vCPUs (AMD EPYC, Intel Xeon).", "melt and quench of the insulator on the channel with PET-MAD, 10 runs (285 atoms): 857 to 1,638 s each on 16 vCPUs (AMD EPYC, Intel Xeon).", "r²SCAN relaxation of the stack in the DFT code, 10 runs (375 atoms): 457 to 1,540 s each on 16 vCPUs (Intel Xeon)."]}